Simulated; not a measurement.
{"formula": "Ba2MnO4", "space_group": "Pnma", "property": "band gap", "method": {"name": "HSE06, without phonons or spin–orbit coupling", "program": "dft", "known_error": "In our tests on 44 magnetic insulators of 3d metals, HSE06 missed the measured gap, mostly an edge of absorption, by 0.7 eV on average, and was usually too wide."}, "notes": ["Coordinates of k are in the reciprocal axes of the conventional cell.", "The remaining notes are on the crystal's structure and ground state.", "r²SCAN+U can choose the wrong magnetic order, or give one to a crystal that really has none."], "structure": {"cell": {"a": 7.671, "b": 5.786, "c": 10.495}, "sites": [["Ba", "4c", -0.0003, 0.25, 0.1977], ["Ba", "4c", 0.1417, 0.25, 0.5826], ["Mn", "4c", 0.2119, 0.25, 0.9246], ["O", "4c", 0.3243, 0.25, 0.0789], ["O", "4c", 0.4831, 0.25, 0.6082], ["O", "8d", 0.2014, 0.5, 0.3582]], "relaxed_in": "r²SCAN+U (U = 1.7 eV on Mn)", "starting_structure": "a guess, made by putting other elements into another crystal's structure, and relaxing or resizing it with learned potentials"}, "values": {"band_gap_eV": 2.37, "gap_type": "direct", "valence_top_at": "zone-boundary point k = (0, 0.5, 0.5)", "conduction_bottom_at": "zone-boundary point k = (0, 0.5, 0.5)", "least_direct_gap_eV": 2.37, "sizes_of_the_largest_moments_within_atomic_spheres_μB": {"Mn": 2.32}}, "ground_state": {"method": "r²SCAN+U", "program": "dft", "energy_above_hull_meV_per_atom": 89, "band_gap_eV": 1.08, "magnetic_order": "antiferromagnetic"}, "notes_on_the_results": {"notes": ["The remaining notes are on the crystal's structure and ground state.", "Another structure of this formula, one from the Materials Project in space group I4/mmm, lies 62 meV per atom below the crystal."]}, "run_times": {"this_property": ["HSE06 single point with band energies (28 atoms, 18 k-points, bands at 6 k-points, spin-polarised): 1.7 min on 16 vCPUs (Intel Xeon)."]}}